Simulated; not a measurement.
{"formula": "Rb2CaH4", "space_group": "I4/mmm", "property": "effective masses", "method": {"name": "r²SCAN without spin–orbit coupling or phonons, as the bare bands' conductivity masses, averaged over each edge's carriers at 300 K", "program": "The DFT code and BoltzTraP2 26.3.1", "known_error": "In our tests against HSE06 with spin–orbit coupling, r²SCAN's mean masses were 8% off for the electrons of 12 semiconductors and 13% off for the holes of nine, which were mostly too light."}, "notes": ["A carrier's mass is the harmonic mean over directions.", "The distance to the next band is the least at one k-point, among the states within 0.1 eV of the edge.", "Coordinates of k are in the reciprocal axes of the conventional cell.", "The remaining notes are on the crystal's structure and ground state.", "The gap in r²SCAN is typically 20 to 30% too narrow, by our tests."], "structure": {"cell": {"a": 4.481, "c": 14.778}, "sites": [["Rb", "4e", 0, 0, 0.3524], ["Ca", "2a", 0, 0, 0], ["H", "4c", 0, 0.5, 0], ["H", "4e", 0, 0, 0.1558]], "relaxed_in": "r²SCAN", "starting_structure": "a measured one, of the deuterated compound, from the Crystallography Open Database"}, "values": {"electron_mass_mₑ": 0.82, "electron_masses_by_direction_mₑ": {"in the ab plane": 0.55, "along c": 16}, "electron_density_of_states_mass_mₑ": 3.1, "effective_density_of_conduction_states_at_300_K_per_cm3": 1.4e+20, "conduction_bottom_at": "zone-boundary point k = (0.5, 0, 0.5)", "distance_to_the_next_conduction_band_eV": 1.07, "hole_mass_mₑ": 2.2, "hole_masses_by_direction_mₑ": {"in the ab plane": 1.8, "along c": 4.0}, "hole_density_of_states_mass_mₑ": 7.8, "effective_density_of_valence_states_at_300_K_per_cm3": 5.5e+20, "valence_top_at": "near k = (0.43, 0, 0.01)", "distance_to_the_next_valence_band_eV": 0.13}, "ground_state": {"method": "r²SCAN", "program": "dft", "energy_above_hull_meV_per_atom": 4, "magnetic_order": "none"}, "notes_on_the_results": {"notes": ["The valence band comes within 0.02 eV of its top at the zone-boundary point k = (0.5, 0, 0.5) too."]}, "run_times": {"this_property": ["r²SCAN single point with band energies, 3 runs (7 atoms, 75 k-points): from 4 s (bands at 1 k-point) to 12 s (bands at 212 k-points) on 4 vCPUs (AMD EPYC), summing to 22 s.", "r²SCAN single point with band energies, 3 runs (7 atoms, 75 k-points): from 6 s (bands at 253 k-points) to 7 s (bands at 320 k-points) on 16 vCPUs (AMD EPYC), summing to 19 s.", "BoltzTraP2, band interpolation and Boltzmann transport (7 atoms, 3 bands, 489 irreducible k-points): 6 s on 4 vCPUs (AMD EPYC).", "Together these used 6.9 vCPU-minutes."]}}